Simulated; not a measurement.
{"formula": "Sr3In2As4", "space_group": "Pnnm", "property": "relaxed structure and formation energy", "method": {"name": "r²SCAN+rVV10", "program": "dft", "known_error": "On compounds with a large volume per atom in our tests, it missed measured formation enthalpies by 0.06 eV per atom and volumes by 1.7% on average. Its competing phases and elements may have used any of our builds. Put on one zero, their energies agreed within 0.13 meV per atom in nine of ten, but about one magnetic run in fifty ended in another state."}, "notes": ["A learned potential took the relaxation's first steps, and DFT finished it. No distortion of lower symmetry was looked for, except any that an order of spins or orbitals brings, so the crystal may be unstable against one.", "The hull is built from a list of measured and predicted phases of these elements, in the same method. Most of those were relaxed by a learned potential and then loosely by DFT, which in a few left the potential's cell as it was.", "A label such as Sr1 counts that element's sites, in the structure's order.", "The formation energy is relative to fcc Sr (ferromagnetic in r²SCAN+rVV10, unlike the real metal; the moments lower that metal by about 8 meV per Sr atom), fcc In and grey As."], "caution": "Some of these results are doubtful; see the notes after them.", "values": {"formation_energy_eV_per_atom": -1.067, "energy_above_hull_meV_per_atom": 0, "cohesive_energy_eV_per_atom": 3.66, "band_gap_eV": 0.54, "gap_is_direct": true, "least_direct_gap_eV": 0.54, "density_g_per_cm3": 5.12, "volume_Å3_per_atom": 28.52, "magnetic_order": "none", "dimensions_of_bonding": 3, "is_polar": false, "nearest_neighbours_Å": {"In–As": 2.65, "Sr–As": 3.07}, "neighbours": {"Sr1": "6 As (4 at 3.07 and 2 at 3.24 Å) [SrAs₆ octahedron]", "Sr2": "6 As (5 at 3.10 to 3.31 and 1 at 3.72 Å) [SrAs₆ octahedron, uneven bonds, angles 80 to 100°]", "In": "4 As (1 at 2.65, 1 at 2.68 and 2 at 2.74 Å) [InAs₄ tetrahedron, angles 100 to 113°]", "As1": "2 In at 2.74 Å (108° apart) and 5 Sr (4 at 3.16 to 3.31 and 1 at 3.72 Å)", "As2": "2 In at 2.65 and 2.68 Å (80° apart) and 4 Sr (2 at 3.07 and 2 at 3.10 Å)"}, "shortest_distances_of_other_pairs_Å": {"In–In": 3.43, "Sr–In": 3.65, "Sr–Sr": 3.87}, "lowest_mixture_of_other_formulas": [{"formula": "Sr5In2As6", "space_group": "Pbam", "share_of_atoms": 0.722, "formation_energy_eV_per_atom": -1.149, "structure_is_by_analogy": true}, {"formula": "SrIn2As2", "space_group": "P6_3/mmc", "share_of_atoms": 0.278, "formation_energy_eV_per_atom": -0.797, "structure_is_from": "the Materials Project"}], "energy_above_that_mixture_meV_per_atom": -15}, "structure": {"cell": {"a": 6.951, "b": 16.661, "c": 4.433}, "sites": [["Sr", "2a", 0, 0, 0], ["Sr", "4g", 0.2914, 0.1982, 0], ["In", "4g", 0.1363, 0.4144, 0], ["As", "4g", 0.2384, 0.8327, 0], ["As", "4g", 0.2431, 0.569, 0]], "relaxed_in": "r²SCAN+rVV10", "before_relaxation": {"source": "a calculated one from the Alexandria database", "space_group": "Pnnm", "cell": {"a": 7.063, "b": 16.776, "c": 4.488}, "sites": [["Sr", "2a", 0, 0, 0], ["Sr", "4g", 0.2989, 0.1984, 0], ["In", "4g", 0.1352, 0.4146, 0], ["As", "4g", 0.2382, 0.8327, 0], ["As", "4g", 0.2447, 0.5701, 0]]}}, "notes_on_the_results": {"notes": ["With a gap as narrow as this crystal's, r²SCAN+rVV10 can put the wrong valley lowest, as it does in Ge.", "Through its 6 As, Sr1 shares faces with 2 Sr, edges with 2 Sr and 4 In, and corners with 10 Sr (Sr–As–Sr 125 to 145°) and 4 In. Through its 6 As, Sr2 shares a face with 1 Sr, edges with 6 Sr and 3 In, and corners with 7 Sr (Sr–As–Sr 125 to 163°) and 6 In. Through its 4 As, In shares edges with 5 Sr and 1 In, and corners with 8 Sr and 2 In (In–As–In 108°).", "Learned potentials relaxed some other structures of this formula and put them higher, and DFT didn't calculate them, so one may still be lower. The nearest is in space group C2/c, and is estimated to lie about 20 meV per atom higher.", "The relaxed crystal is itself among the listed phases, one built by analogy with a form of Sr₃In₂P₄.", "No moments survive from a start with parallel spins.", "The band gap is direct, at Γ.", "At its size, the gap in r²SCAN+rVV10 is typically 20 to 40% too narrow, by our tests, and can be under half the real one."]}, "run_times": {"relaxation_and_ground_state": ["The learned potential PET-MAD, first guess at the structure, which DFT may not use (18 atoms): 15 s on 4 vCPUs (AMD EPYC).", "r²SCAN+rVV10 single point (18 atoms, 24 k-points, spin-polarised): 33 s on 4 vCPUs (AMD EPYC).", "r²SCAN+rVV10 single point (18 atoms, 84 k-points): 12 s on 16 vCPUs (AMD EPYC).", "r²SCAN+rVV10 relaxation (18 atoms, 32 k-points, 6 steps): 24 s on 16 vCPUs (AMD EPYC).", "r²SCAN+rVV10 single point with band energies, 3 runs (18 atoms, 48 k-points): from 12 s (bands at 6 k-points) to 27 s (bands at 76 k-points) on 16 vCPUs (AMD EPYC), summing to 57 s.", "Together these used 28 vCPU-minutes."]}}